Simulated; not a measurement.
{"formula": "La4NiCo3O12", "space_group": "P-1", "property": "orbital make-up of the electronic states", "method": {"name": "r²SCAN+U (U = 2.4 eV on Ni and 2.3 eV on Co), with Löwdin's projections of the states", "program": "our DFT code", "known_error": "In our tests on eleven compounds of Cr to Ni, VASP's U, which acts on other orbitals than our DFT code's, gave the d states 1 to 9 points more of the valence edge, in one made the lowest empty state another band's, and moved the d states' centre up by up to 0.4 eV and the anion's p down by up to 0.6 in the five where those were compared, while another choice of orbitals often changes a share by 10 to 60% of itself."}, "notes": ["Our DFT code projects the states on free atoms' orbitals, made orthogonal by Löwdin's method, and our own script averages over energy, so counts and shares are approximate.", "A shell's centre is the mean energy of the middle 80% of its filled states, over all its element's atoms, and its marks are the means around their 10% and 90% points. Its count includes its share of the bonds, so a formally empty shell has one too.", "What a shell has below the lowest energy that is counted, as in the 2s bands of N, O and F, is left out, so its count can be short.", "Energies are from the valence-band top, and states are counted down to −12 eV. A shell may have gaps between its marks, so its centre is a mean and needn't be a level. Weight in a distant band can pull a mark far out, and the centre too.", "The U lowers the filled states of the shell that it acts on and raises the empty ones, so these figures depend on its size.", "The shares of the highest filled and the lowest empty state are means over any states that are degenerate with them. Those within 0.3 eV can differ, since a flatter band nearby can outweigh that state.", "The rest of the states lies in shells that aren't named, such as most elements' outer s, or in no orbital, as between the atoms. Most metals' empty p shells aren't projected on, so their neighbours' counts and shares take in part of that weight.", "The d shell of La is wide enough to take in part of the neighbours' states, so its weight in the filled states can be too high.", "The f shell of La is empty in the free atom, so its count is mixed in from other states, and its weight in the filled states depends much on the projection.", "The remaining notes are on the crystal's structure and ground state.", "In our tests on oxides, the gap in r²SCAN with a U missed measured ones by 0.5 eV on average, and was about as often too wide as too narrow.", "r²SCAN+U can choose the wrong magnetic order, or give one to a crystal that really has none."], "caution": "The crystal's structure or ground state is in some doubt; see the notes after the results.", "structure": {"cell": {"a": 5.421, "b": 5.471, "c": 7.757, "alpha": 89.96, "beta": 90.13, "gamma": 90.68}, "sites": [["La", "2i", 0.0172, 0.5003, 0.249], ["La", "2i", 0.4788, 0.9928, 0.7513], ["Ni", "1a", 0, 0, 0], ["Co", "1b", 0, 0, 0.5], ["Co", "1e", 0.5, 0.5, 0], ["Co", "1h", 0.5, 0.5, 0.5], ["O", "2i", 0.0058, 0.0637, 0.744], ["O", "2i", 0.2215, 0.7318, 0.5363], ["O", "2i", 0.2376, 0.7204, 0.9659], ["O", "2i", 0.2765, 0.2294, 0.4677], ["O", "2i", 0.277, 0.2402, 0.0364], ["O", "2i", 0.4946, 0.5662, 0.2435]], "relaxed_in": "r²SCAN+U (U = 2.4 eV on Ni and 2.3 eV on Co)", "starting_structure": "a guess, made by putting other elements into another crystal's structure, and relaxing or resizing it with learned potentials"}, "values": {"filled_shells": {"La 5d": {"electrons_per_atom": 1.1, "centre_eV": -3.2, "lower_mark_eV": -5.4, "upper_mark_eV": -1.2}, "La 4f": {"electrons_per_atom": 0.2, "centre_eV": -2.26, "lower_mark_eV": -4.7, "upper_mark_eV": -0.9}, "Ni 3d": {"electrons_per_atom": 8.1, "centre_eV": -3.11, "lower_mark_eV": -5.5, "upper_mark_eV": -1.0}, "Co 3d": {"electrons_per_atom": 6.9, "centre_eV": -3.88, "lower_mark_eV": -6.8, "upper_mark_eV": -0.9}, "O 2p": {"electrons_per_atom": 4.9, "centre_eV": -2.81, "lower_mark_eV": -5.4, "upper_mark_eV": -0.9}}, "shares_within_0.3_eV_of_the_valence_band_top_percent": {"O 2p": 73, "Ni 3d": 20, "Co 3d": 3, "La 5d": 1, "La 4f": 1, "the rest": 3}, "shares_within_0.3_eV_of_the_conduction_band_bottom_percent": {"Co 3d": 67, "O 2p": 27, "La 5d": 2, "La 4f": 1, "Ni 3d": 1, "the rest": 3}, "shares_of_the_highest_filled_state_percent": {"O 2p": 74, "Ni 3d": 22, "La 4f": 1, "the rest": 3}, "shares_of_the_lowest_empty_state_percent": {"O 2p": 43, "Co 3d": 40, "Ni 3d": 4, "La 5d": 1, "La 4f": 1, "the rest": 11}, "other_spins_edge_below_the_valence_band_top_eV": 0.42, "other_spins_edge_above_the_conduction_band_bottom_eV": 0.02, "top_and_bottom_have_opposite_spins": false}, "ground_state": {"method": "r²SCAN+U", "program": "our DFT code", "energy_above_hull_meV_per_atom": 2, "magnetic_order": "ferromagnetic", "kind_of_order_is_decided_in_this_method": false}, "notes_on_the_results": {"notes": ["The remaining notes are on the crystal's structure and ground state.", "The electrons with a U may settle in several states, and this is the lowest that a search found in this cell."]}, "run_times": {"this_property": ["Our DFT code, r²SCAN+U single point with density of states (20 atoms, 144 k-points, 700-point k-mesh for the density of states, spin-polarised): 4.3 min on 16 vCPUs (AMD EPYC)."]}}